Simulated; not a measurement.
{"formula": "BaPdF5", "space_group": "C2/c", "property": "relaxed structure and formation energy", "method": {"name": "r²SCAN", "program": "dft", "known_error": "On oxides and halides in our tests, it missed measured formation enthalpies by 0.07 eV per atom and volumes by 1% on average. Its competing phases and elements may have used one too. Put on one zero, their energies agreed within 0.13 meV per atom in nine of ten, but about one magnetic run in fifty ended in another state."}, "notes": ["The hull is built from a list of measured and predicted phases of these elements, in the same method. Most of those were relaxed by a learned potential and then loosely by DFT, which in a few left the potential's cell as it was.", "In our tests the cohesive energies of 22 transition metals missed by 0.4 eV per atom on average, and a compound carries its elements' errors in proportion.", "A label such as F1 counts that element's sites, in the structure's order.", "The formation energy is relative to bcc Ba, fcc Pd (ferromagnetic in r²SCAN, unlike the real metal; the moments lower it by about 10 meV per atom) and F₂ molecules.", "r²SCAN can choose the wrong magnetic order, or give one to a crystal that really has none."], "caution": "Some of these results are doubtful; see the notes after them.", "structure": {"cell": {"a": 8.853, "b": 5.747, "c": 8.896, "beta": 114.31}, "sites": [["Ba", "4e", 0, 0.4901, 0.25], ["Pd", "4a", 0, 0, 0], ["F", "4e", 0, 0.9824, 0.25], ["F", "8f", 0.1242, 0.2919, 0.5508], ["F", "8f", 0.1924, 0.194, 0.1148]], "relaxed_in": "r²SCAN", "before_relaxation": {"source": "a calculated one from the Alexandria database", "space_group": "C2/c", "cell": {"a": 9.094, "b": 5.96, "c": 8.972, "beta": 113.46}, "sites": [["Ba", "4e", 0, 0.4939, 0.25], ["Pd", "4a", 0, 0, 0], ["F", "4e", 0, 0.9801, 0.25], ["F", "8f", 0.112, 0.2941, 0.543], ["F", "8f", 0.1967, 0.1735, 0.1174]]}}, "values": {"formation_energy_eV_per_atom": -2.687, "energy_above_hull_meV_per_atom": 15, "cohesive_energy_eV_per_atom": 4.19, "band_gap_eV": 1.21, "gap_is_direct": false, "least_direct_gap_eV": 1.27, "density_g_per_cm3": 5.45, "volume_Å3_per_atom": 14.73, "magnetic_order": "antiferromagnetic", "kind_of_order_is_decided_in_this_method": true, "net_moment_μB_per_formula_unit": 0.0, "dimensions_of_bonding": 3, "is_polar": false, "nearest_neighbours_Å": {"Pd–F": 1.94, "Ba–F": 2.69}, "neighbours": {"Ba": "10 F at 2.69 to 2.99 Å [4 more F at 3.46 to 3.49 Å]", "Pd": "6 F (2 at 1.94, 2 at 1.95 and 2 at 2.23 Å)", "F1": "2 Pd at 2.23 Å (175° apart) and 2 Ba at 2.83 and 2.92 Å", "F2": "1 Pd at 1.95 Å and 2 Ba at 2.69 and 2.74 Å", "F3": "1 Pd at 1.94 Å and 2 Ba at 2.75 and 2.99 Å"}, "shortest_distances_of_other_pairs_Å": {"Ba–Pd": 3.59}, "lowest_mixture_of_other_formulas": [{"formula": "BaPdF6", "space_group": "R-3m", "share_of_atoms": 0.571, "formation_energy_eV_per_atom": -2.614, "structure_is_by_analogy": true}, {"formula": "BaPdF4", "space_group": "I4/mcm", "share_of_atoms": 0.429, "formation_energy_eV_per_atom": -2.82, "structure_is_from": "the Materials Project"}], "energy_above_that_mixture_meV_per_atom": 15}, "notes_on_the_results": {"notes": ["DFT reaches this structure both by itself and after a learned potential has taken the relaxation's first steps. No distortion of lower symmetry was looked for, except any that an order of spins or orbitals brings, so the crystal may be unstable against one.", "In a separate calculation of its elastic constants at 0 K, a strain lowered the structure's energy, so it came out mechanically unstable. These values are for it undistorted.", "Another structure of this formula, one built by analogy with a form of HgPdF₅, in space group P-1, lies 13 meV per atom below the crystal. That structure has a formation energy of −2.700 eV per atom and 14.8 Å³ per atom, and is listed with 14 atoms in its primitive cell. On its own mesh of k-points, that structure's gap is 1.2 eV in r²SCAN.", "The relaxed crystal is itself among the listed phases, one from Alexandria.", "The band gap is indirect, from the zone-boundary point k = (0.5, 0.5, −0.5) to the zone-boundary point k = (1, 0, −0.5). The least direct gap lies at the zone-boundary point k = (1, 0, −0.5). Here k is in the reciprocal axes of the conventional cell.", "Without a U, the gap in r²SCAN of a compound with moments on an open d shell can be several times too narrow."]}, "run_times": {"relaxation_and_ground_state": ["The learned potential PET-MAD, first guess at the structure, which DFT may not use (14 atoms): 15 s on 4 vCPUs (AMD EPYC).", "r²SCAN single point, 11 runs (14 atoms): from 8 s (48 k-points, spin-polarised) to 38 s (180 k-points, light settings) on 4 vCPUs, summing to 3.5 min.", "r²SCAN single point, 9 runs (spin-polarised, light settings): from 10 s (14 atoms, 147 k-points) to 33 s (56 atoms, 45 k-points) on 16 vCPUs (AMD EPYC), summing to 3.1 min.", "r²SCAN single point (14 atoms, 192 k-points, spin-polarised): 3 s on one H100 GPU.", "r²SCAN relaxation, 3 runs (14 atoms, spin-polarised): from 4 s (48 k-points, 6 steps) to 4 s (192 k-points, 7 steps) on one H100 GPU, summing to 12 s.", "r²SCAN relaxation, 5 runs (14 atoms, spin-polarised): from 9 s (75 k-points, 6 steps) to 35 s (192 k-points, 6 steps) on 16 vCPUs, summing to 1.9 min.", "r²SCAN single point (28 atoms, 72 k-points, spin-polarised, light settings): 27 s on 16 vCPUs (AMD EPYC).", "r²SCAN single point with band energies (14 atoms, 192 k-points, bands at 178 k-points, spin-polarised): 4 s on one H100 GPU.", "r²SCAN single point with band energies (14 atoms, 192 k-points, bands at 66 k-points, spin-polarised): 2.1 min on 4 vCPUs (Intel Xeon Platinum 8175M).", "Together these used 1.9 vCPU-hours and 20 s of an H100."]}}